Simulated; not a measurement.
{"formula": "Sc3Ag4", "space_group": "I4/mmm", "property": "magnetic ground state among collinear orders", "method": {"name": "r²SCAN", "program": "dft", "known_error": "On metals with no moment on V to Ni or in an f shell in our tests, it told rightly whether a magnet has a net moment or is an antiferromagnet in 4 of 7, gave moments to 7 of 18 that have no magnetic order, and made weak magnets' moments several times too large. Its competing phases and elements may have used any of our builds. Put on one zero, their energies agreed within 0.13 meV per atom in nine of ten, but about one magnetic run in fifty ended in another state."}, "notes": ["The moments are spins alone, and a site's is that within a sphere whose radius is about 0.4 of its atom's shortest bond.", "A label such as Sc2 counts that element's sites, in the structure's order.", "r²SCAN can give a metal moments that are too large, or that the real one lacks, and can choose the wrong order."], "caution": "Some of these results are doubtful; see the notes after them.", "values": {"magnetic_order": "antiferromagnetic", "kind_of_order_is_decided_in_this_method": true, "net_moment_μB_per_formula_unit": 0.0, "site_moments_μB": {"Sc2": [0.35, -0.35]}, "list_of_orders": [{"order": "the ground state's order (spins opposed in none of the Sc2–Sc2 pairs at 3.22 Å and all at 8.89 Å)", "energy_meV_per_magnetic_atom": -7.4}, {"order": "parallel spins", "energy_meV_per_magnetic_atom": 0}, {"order": "parallel spins (0.4 μB on only half of the Sc)", "energy_meV_per_magnetic_atom": 25}, {"order": "spins opposed in half of the Sc2–Sc2 pairs at 3.22 Å and none at 8.89 Å (0.2 μB on Sc)", "energy_meV_per_magnetic_atom": 54}]}, "structure": {"cell": {"a": 3.534, "c": 21.85}, "sites": [["Sc", "2a", 0, 0, 0], ["Sc", "4e", 0, 0, 0.2965], ["Ag", "4e", 0, 0, 0.1373], ["Ag", "4e", 0, 0, 0.4322]], "relaxed_in": "r²SCAN", "starting_structure": "a calculated one from the Alexandria database"}, "ground_state": {"method": "r²SCAN", "program": "dft", "energy_above_hull_meV_per_atom": 28}, "notes_on_the_results": {"notes": ["By their coarse meshes of k-points, the list's energies can be several meV off.", "Spins are parallel out to 7.90 Å, and opposed in all of the Sc2–Sc2 pairs at 8.89 Å and in none at 9.24 Å. The spins form (001) layers 2.0 to 8.9 Å apart, two up and two down.", "This is the lowest state found from ten collinear starts. The list's distances and energies, per magnetic atom, are from rougher runs with fewer k-points, on the structure relaxed from parallel spins. With the full k-points, and relaxed only where that promised a gain, this state lies 5.8 meV per magnetic atom below parallel spins. Relaxing this order promised next to no gain, so its structure is the one to which the parallel start relaxed. The list leaves out further states, from +55 up. The atoms that count as magnetic here are 2/3 of the Sc."]}}